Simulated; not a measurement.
{"formula": "Na2BeCl4", "space_group": "Pnma", "property": "spin–orbit splittings at the band edges", "method": {"name": "r²SCAN with spin–orbit coupling", "program": "dft", "known_error": "In our tests on 11 semiconductors with no atom heavier than tellurium, r²SCAN's split-off energies were typically 5% under the measured ones (in Carrier and Wei, arXiv:cond-mat/0403409), while its gaps are usually too narrow, and its spin splittings have had only one test against measurement (Sakano et al., arXiv:1205.3005)."}, "notes": ["The bands, and so the gap, were made self-consistent with spin–orbit coupling, with no atom moved.", "The crystal has an inversion, which with time reversal keeps every level twofold, so no band's spins are split.", "The remaining notes are on the crystal's structure and ground state.", "The gap of a halide in r²SCAN is typically 25 to 35% too narrow, by our tests."], "values": {"r²SCAN_gap_without_the_coupling_eV": 6.35, "r²SCAN_gap_with_the_coupling_eV": 6.34, "valence_top_at": "Γ", "conduction_bottom_at": "Γ", "valence_spin_splitting_meV": 0, "valence_spin_splitting_coefficient_α_eV_Å": 0, "conduction_spin_splitting_meV": 0, "conduction_spin_splitting_coefficient_α_eV_Å": 0}, "structure": {"cell": {"a": 13.324, "b": 8.038, "c": 6.088}, "sites": [["Na", "4a", 0, 0, 0], ["Na", "4c", 0.2274, 0.25, 0.4817], ["Be", "4c", 0.4074, 0.25, 0.9037], ["Cl", "4c", 0.0511, 0.25, 0.7181], ["Cl", "4c", 0.4078, 0.25, 0.2351], ["Cl", "8d", 0.164, 0.5462, 0.2771]], "relaxed_in": "r²SCAN", "starting_structure": "a calculated one from the Materials Project"}, "ground_state": {"method": "r²SCAN", "program": "dft", "energy_above_hull_meV_per_atom": 0, "magnetic_order": "none"}, "notes_on_the_results": {"notes": ["Without the coupling, neither edge is a threefold level that lies clear of the other bands, so no split-off energy is given."]}, "run_times": {"this_property": ["r²SCAN+SOC single point with band energies (28 atoms, 18 k-points, with a search for the band edges over many further k-points): 29 s on 16 vCPUs (Intel Xeon)."]}}